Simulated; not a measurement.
{"formula": "Zn8Se7S", "space_group": "F-43m", "property": "orbital make-up of the electronic states", "method": {"name": "r²SCAN, with Löwdin's projections of the states", "program": "our DFT code", "known_error": "In our tests on 61 crystals, our DFT code and VASP agreed within 0.05 eV on a centre and 1 point on a share nine times in ten, but another choice of orbitals often changes a share by 10 to 60% of itself, and typically moves a centre by 0.1 eV, or by 0.3 for an early metal's d and 0.7 for a metal's p."}, "notes": ["Our DFT code projects the states on free atoms' orbitals, made orthogonal by Löwdin's method, and our own script averages over energy, so counts and shares are approximate.", "A shell's centre is the mean energy of the middle 80% of its filled states, over all its element's atoms, and its marks are the means around their 10% and 90% points. Its count includes its share of the bonds, so a formally empty shell has one too.", "In our tests against measurement (in arXiv:1505.05245 and arXiv:2007.11150), r²SCAN put the d states of Zn and Cd 1.6 to 3.2 eV too high.", "Energies are from the valence-band top, and states are counted down to −17 eV. A shell may have gaps between its marks, so its centre is a mean and needn't be a level. Weight in a distant band can pull a mark far out, and the centre too.", "The shares of the highest filled and the lowest empty state are means over any states that are degenerate with them. Those within 0.3 eV can differ, since a flatter band nearby can outweigh that state.", "These states are calculated without spin–orbit coupling, which would split Se 4p.", "The remaining notes are on the crystal's structure and ground state.", "The gap in r²SCAN is typically 20 to 30% too narrow, by our tests."], "caution": "Some of these results are doubtful; see the notes after them.", "structure": {"cell": {"a": 11.264}, "sites": [["Zn", "16e", 0.1252, 0.1252, 0.1252], ["Zn", "16e", 0.6216, 0.6216, 0.6216], ["Se", "4a", 0, 0, 0], ["Se", "24g", 0.5006, 0.25, 0.25], ["S", "4b", 0.5, 0.5, 0.5]], "relaxed_in": "r²SCAN", "starting_structure": "an ordered model of a disordered alloy, made by putting other elements into a structure from the Materials Project or the Crystallography Open Database and relaxing it with the learned potential PET-OMat"}, "values": {"filled_shells": {"Zn 3d": {"electrons_per_atom": 10.0, "centre_eV": -6.4, "lower_mark_eV": -6.6, "upper_mark_eV": -5.8}, "Se 4p": {"electrons_per_atom": 5.2, "centre_eV": -2.46, "lower_mark_eV": -5.5, "upper_mark_eV": -0.8}, "S 3p": {"electrons_per_atom": 5.2, "centre_eV": -2.95, "lower_mark_eV": -5.8, "upper_mark_eV": -1.2}}, "shares_within_0.3_eV_of_the_valence_band_top_percent": {"Se 4p": 85, "Zn 3d": 7, "S 3p": 5, "the rest": 3}, "shares_within_0.3_eV_of_the_conduction_band_bottom_percent": {"Se 4p": 6, "S 3p": 1, "the rest": 92}, "shares_of_the_highest_filled_state_percent": {"Se 4p": 85, "Zn 3d": 7, "S 3p": 6, "the rest": 2}, "shares_of_the_lowest_empty_state_percent": {"the rest": 100}}, "ground_state": {"method": "r²SCAN", "program": "our DFT code", "energy_above_hull_meV_per_atom": 5, "magnetic_order": "none"}, "notes_on_the_results": {"notes": ["The rest of the states lies in shells that aren't named, such as most elements' outer s, or in no orbital, as between the atoms. At the conduction-band bottom it is so large that the named shells are a poor description. Most metals' empty p shells aren't projected on, so their neighbours' counts and shares take in part of that weight."]}, "run_times": {"this_property": ["Our DFT code, r²SCAN single point with density of states (16 atoms, 4×4×4 k-mesh, 9×9×9 k-mesh for the density of states): 22 s on 16 vCPUs (AMD EPYC)."]}}